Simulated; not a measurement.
{"step": "MoO2(NH3)Br2* → MoO2(NH3)Br* + Br*", "face": "β-Mo₂N(001)", "about": "Part of a network of reactions for the thermal atomic layer deposition of Mo2N on itself. The slab was cut from the crystal at rev-vdW-DF2's lattice (a = 4.244, c = 7.987 Å), and is 10.3 Å thick, with its lowest 67% of atoms held and Mo and N outermost. In rev-vdW-DF2 it had the lowest surface energy of 12 endings with the film's own formula, of 8 low-index faces that aren't polar, each in its smallest cell. In rev-vdW-DF2's tests of this slab with Cl, CO and an adatom, a finer k-mesh than the energies' moved an energy of adsorption by up to 0.03 eV (1.3%), a wider cell (where the site was the same) by 0.01 eV (0.4%), and more held layers by 0.01 eV (0.6%), where the percentages are of those energies' mean size. In rev-vdW-DF2 3.5% of the bulk crystal's phonon modes are imaginary, down to 125i cm⁻¹, so it may distort, though this slab didn't. By that functional's static energies this ending would take up more N wherever the film is stable, so a lone fragment here binds to a face that would probably be partly covered. Vibrations are taken on a rigid slab, so by the reduced mass the stretch of a bond to one of its N, other than H's, can be a quarter or more too low. The film is taken to be this form of the crystal, though it may grow in another, or be amorphous.", "method": "Plane-wave PAW DFT in our DFT code. rev-vdW-DF2 made the structures and vibrations, from starts that learned potentials proposed, and r²SCAN+rVV10, optB88-vdW and RPBE are single points on those structures. optB88-vdW is close kin to rev-vdW-DF2, so their agreement shows little, and RPBE has no dispersion, so it binds large fragments too weakly. A star marks what is adsorbed. Each fragment is alone in its cell on a clean face, where a film that grows is crowded and rough. Energies are electronic, with no zero-point energy unless they say so. The slab is Mo72N36, with its lowest 72 atoms held, in a cell of 1.08 nm² by 27.5 Å, with a dipole correction. Its k-mesh is 2×2 shifted for structures and 3×3 shifted for energies, which are extrapolated from a Gaussian smearing of 0.2 eV. Each energy had a search for lower electronic states. rev-vdW-DF2's also tested for a magnet, and the other methods have spin only where it found one. Wavenumbers are with the slab held still, so by the reduced mass the stretch of a bond to one of its atoms is too low, by up to about half where that atom is much the lighter. Reactants and products are each at their lowest found, and apart, from runs that aren't among those timed here. Atoms count as bonded within 1.22 times the sum of their covalent radii plus 0.1 Å, and hollows of different stacking aren't told apart.", "search": "The learned potential PET-MAD began 18 scans and 40 guesses with the bonds half made, and refined the lowest, which it also tried at 24 other places. Another learned potential climbed from 32 copies of the lowest tops. DFT tried 4 of the lowest paths, and a lower one may exist. Moves between sites and conformers are taken to be faster than the step. One calculator jumped between all these structures, which is the likely cause of any warning on its trajectory's energy.", "known_errors": ["Against 15 barriers of small molecules on Ru, Rh, Ir and NiAl, derived from measurements (three are those of functionals that match molecular beams, one of them RPBE), the mean absolute error was 0.41 eV (46% of the mean size) in rev-vdW-DF2, 0.50 (55%) in r²SCAN+rVV10, 0.35 (39%) in optB88-vdW and 0.16 (18%) in RPBE. On average rev-vdW-DF2 put the 7 from the gas 0.56 eV (77%) too low, the 5 splittings on the surface 0.29 eV (31%) too low and the 3 recombinations 0.28 eV (22%) too high. In rev-vdW-DF2, 29 differences between them of over 0.2 eV (0.87 on average) were 58% off, and 86% had the right sign. So rev-vdW-DF2 missed our pass mark (0.2 eV and 25%, with differences under 50% off and 85% right in sign). RPBE met it. Trends between faces are barely tested. No measured case had a halogen, a precursor or a large ligand, or was on Mo or a silicide.", "In all 26 whole reactions that were checked against tabulated enthalpies (of metal halides, carbonyls and RuO₄), all four methods put the way from the gaseous precursor to the film too far uphill, by a mean 1.6 to 1.9 eV a molecule (47% to 57% of the mean size). Their spread doesn't show this error, and how it's shared among the steps is unknown.", "A random 162 steps were searched again on PET-MAD alone, about three times as hard and from another seed. In rev-vdW-DF2 its top was over 0.1 eV lower (about 14% of a typical barrier) in 24, and that much higher in 11. Only 10 of the lower ones were converged saddles that lead to the products, and those were at most 0.5 eV lower.", "As a test of the program alone, VASP made r²SCAN+rVV10 single points on the same structures for 1099 steps of smaller fragments without spin. Its barriers differed from our DFT code's by a mean 0.004 eV (0.6% of their mean size), and by at most 0.03."], "outcome": "The top is a saddle that was converged on DFT's forces, with a negative curvature along its mode. DFT relaxations from its two sides gave the structures before and after it. Those could stop at 0.05 eV/Å, so either may be a shelf and no true minimum.", "top_above_the_reactants_eV": {"RPBE": 0.56}, "reaction_energy_eV": {"rev-vdW-DF2": 0.0, "r²SCAN+rVV10": 0.1, "optB88-vdW": 0.01, "RPBE": 0.12, "range": "0.12 eV, of values near zero (0.10 eV without RPBE)", "signs": "too near zero to tell"}, "rates": {"about": "By transition-state theory, at kT/h over the highest in free energy of the top and the two sides, with no tunnelling, diffusion or count of equivalent paths. Where two fragments meet, a constant is per site, and is to be multiplied by both coverages. The adsorbate's atoms vibrate harmonically on a rigid slab, with imaginary modes and those under 50 cm⁻¹ raised to that, which understates the entropy of what is loosely bound.", "°C": [200, 300, 400], "forward": {"rev-vdW-DF2_zero_point_change_to_the_top_eV": -0.02, "rev-vdW-DF2_prefactor_over_the_top_at_300_°C_per_s": "1.6e+13", "log10_rate_constant_per_s": {"rev-vdW-DF2": [8.3, 9.2, 9.8], "r²SCAN+rVV10": [8.3, 9.2, 9.8], "optB88-vdW": [8.3, 9.2, 9.8], "RPBE": [7.5, 8.5, 9.2], "range": [0.8, 0.7, 0.6], "range_without_RPBE": [0.0, 0.0, 0.0]}}, "backward": {"rev-vdW-DF2_zero_point_change_to_the_top_eV": 0.0, "rev-vdW-DF2_prefactor_over_the_top_at_300_°C_per_s": "3.3e+12", "log10_rate_constant_per_s": {"rev-vdW-DF2": [7.4, 8.3, 9.0], "r²SCAN+rVV10": [8.5, 9.2, 9.7], "optB88-vdW": [7.5, 8.4, 9.0], "RPBE": [7.9, 8.7, 9.3], "range": [1.1, 0.9, 0.7], "range_without_RPBE": [1.1, 0.9, 0.7]}}}, "in_rev-vdW-DF2": {"apart": {"MoO2(NH3)Br2*": "Mo to 4 Mo; Br to 1 Mo (×2); O to 1 Mo (×2)", "MoO2(NH3)Br*": "Mo to 4 Mo; Br to 1 Mo; O to 1 Mo (×2)", "Br*": "Br to 4 Mo"}, "along_the_path": {"before": {"eV_against_the_top_on_the_structures_mesh": -0.02, "parting_Mo1–Br3_Å": 2.72, "bonded": "Mo to 4 Mo; Br to 1 Mo (×2); O to 1 Mo (×2)"}, "top": {"eV_against_the_top_on_the_structures_mesh": 0.0, "parting_Mo1–Br3_Å": 2.92, "bonded": "Mo to 4 Mo; Br to 1 Mo (×2); O to 1 Mo (×2)"}, "after": {"eV_against_the_top_on_the_structures_mesh": -0.8, "parting_Mo1–Br3_Å": 4.77, "bonded": "Mo to 4 Mo; Br to 2 Mo (×2); O to 1 Mo (×2)"}}, "at_the_top": {"bonds_to_the_slab_Å": {"Mo1–Mo(s)": [2.74, 2.74, 2.75, 2.75], "Br2–Mo(s)": [2.61], "Br3–Mo(s)": [2.61], "O8–Mo(s)": [1.98], "O9–Mo(s)": [1.98]}, "own_bonds_Å": {"Mo1–Br2": 2.89, "Mo1–Br3": 2.92, "Mo1–N4": 2.26, "N4–H5": 1.02, "N4–H6": 1.02, "N4–H7": 1.02, "Mo1–O8": 1.92, "Mo1–O9": 1.91}, "bader_charge_e": -1.49, "bader_charges_e": {"Mo1": 1.38, "Br2": -0.53, "Br3": -0.53, "N4": -1.03, "H5": 0.39, "H6": 0.4, "H7": 0.39, "O8": -0.99, "O9": -0.98}, "work_function_eV": {"clean": 4.15, "with_it": 3.79}, "d_band_centre_of_the_bonded_atoms_when_clean_eV": -0.3, "largest_move_of_a_slab_atom_Å": 0.14, "wavenumbers_cm-1": "46i 42i 37 57 59 102 108 155 156 163 165 206 239 264 371 384 436 589 627 648 659 1140 1574 1592 3346 3466 3471", "structure_Å": "Mo1 0.00 0.00 1.56; Br2 -1.98 1.98 2.28; Br3 2.02 -1.97 2.27; N4 0.01 0.00 3.82; H5 0.33 -0.90 4.18; H6 0.65 0.74 4.12; H7 -0.93 0.20 4.18; O8 1.35 1.34 1.76; O9 -1.34 -1.34 1.76; Mo(s) -1.49 -1.49 -0.20; Mo(s) 1.50 1.49 -0.20; Mo(s) -1.46 1.47 -0.23; Mo(s) 1.46 -1.47 -0.23"}}, "notes": ["Past the top further bonds part, to give MoO2(NH3)* + 2 Br*, so the path doesn't end at the equation's products, and any backward rate follows only from detailed balance."], "run_times": ["a search for a fragment's poses with the learned potential PET-MAD (117 atoms): 1,673 s on 16 vCPUs (Intel Xeon).", "a search for a step's saddles with the learned potential PET-MAD (117 atoms): 1,798 s on 16 vCPUs (AMD EPYC).", "rev-vdW-DF2 search for a saddle and its ends in our DFT code, with the learned potential PET-MAD choosing the steps, 2 runs (117 atoms): 1,831 to 2,296 s each on 16 vCPUs (Intel Xeon).", "rev-vdW-DF2 relaxation of a slab in our DFT code (108 atoms): 56 s on 16 vCPUs (AMD EPYC).", "rev-vdW-DF2 single point on a slab in our DFT code, with a search for lower electronic states, 3 runs (108 to 117 atoms): 31 to 1,487 s each on 16 vCPUs (AMD EPYC, Intel Xeon).", "r²SCAN+rVV10 single point on a slab in our DFT code, with a search for lower electronic states, 2 runs (108 to 117 atoms): 227 to 477 s each on 16 vCPUs (AMD EPYC, Intel Xeon).", "optB88-vdW single point on a slab in our DFT code, with a search for lower electronic states, 2 runs (108 to 117 atoms): 95 to 132 s each on 16 vCPUs (Intel Xeon).", "RPBE single point on a slab in our DFT code, with a search for lower electronic states, 2 runs (108 to 117 atoms): 65 to 122 s each on 16 vCPUs (AMD EPYC, Intel Xeon).", "searches for saddles and their ends with a learned potential, and not DFT (117 atoms): 29 s on one shared H100.", "rev-vdW-DF2 force constants of an adsorbate by finite differences in our DFT code, 2 runs (117 atoms): 884 to 1,304 s each on 16 vCPUs (Intel Xeon)."]}